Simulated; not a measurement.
{"formula": "C16H20Cl2NiO10", "space_group": "P-1", "property": "magnetic ground state among collinear orders", "method": {"name": "r²SCAN+rVV10", "program": "dft", "known_error": "On insulators without a U in our tests, it told rightly whether a magnet has a net moment or is an antiferromagnet in 124 of 135, missed measured ordered moments by 0.4 μB on average, and gave an order to 9 of 22 that really have none. Its competing phases and elements may have used any of our builds. Put on one zero, their energies agreed within 0.13 meV per atom in nine of ten, but about one magnetic run in fifty ended in another state."}, "notes": ["The moments are spins alone, and a site's is that within a sphere whose radius is about 0.4 of its atom's shortest bond.", "A label such as O2 counts that element's sites, in the structure's order.", "Without a U, the gap in r²SCAN+rVV10 of a compound with moments on an open d shell can be several times too narrow."], "caution": "Some of these results are doubtful; see the notes after them.", "values": {"magnetic_order": "ferromagnetic", "kind_of_order_is_decided_in_this_method": false, "net_moment_μB_per_formula_unit": 2.0, "magnetisation_T": 0.049, "site_moments_μB": {"Ni": 1.69, "O2": 0.03}, "list_of_orders": [{"order": "spins opposed in none of the Ni–Ni pairs at 4.82 Å, all at 5.53 Å and all at 18.03 Å", "energy_meV_per_magnetic_atom": -0.9}, {"order": "spins opposed in none of the Ni–Ni pairs at 4.82 Å, all at 5.53 Å and none at 18.03 Å", "energy_meV_per_magnetic_atom": -0.8}, {"order": "spins opposed in all of the Ni–Ni pairs at 4.82 Å, none at 5.53 Å and all at 18.03 Å", "energy_meV_per_magnetic_atom": -0.8}, {"order": "spins opposed in all of the Ni–Ni pairs at 4.82 Å, none at 5.53 Å and none at 18.03 Å", "energy_meV_per_magnetic_atom": -0.8}, {"order": "parallel spins", "energy_meV_per_magnetic_atom": 0}]}, "structure": {"cell": {"a": 4.825, "b": 5.531, "c": 18.029, "alpha": 95.65, "beta": 91.36, "gamma": 94.93}, "sites": [["Ni", "1a", 0, 0, 0], ["H", "2i", 0.1308, 0.5325, 0.4171], ["H", "2i", 0.1682, 0.1963, 0.6671], ["H", "2i", 0.1568, 0.8205, 0.2287], ["H", "2i", 0.1901, 0.7446, 0.0995], ["H", "2i", 0.1731, 0.5808, 0.7489], ["H", "2i", 0.2428, 0.3876, 0.0471], ["H", "2i", 0.4065, 0.9803, 0.1029], ["H", "2i", 0.4122, 0.4552, 0.8084], ["H", "2i", 0.4437, 0.2719, 0.9861], ["H", "2i", 0.4519, 0.5536, 0.3139], ["C", "2i", 0.032, 0.033, 0.672], ["C", "2i", 0.0386, 0.8324, 0.6194], ["C", "2i", 0.1355, 0.3776, 0.3755], ["C", "2i", 0.123, 0.6721, 0.8654], ["C", "2i", 0.1502, 0.9764, 0.27], ["C", "2i", 0.319, 0.3877, 0.3173], ["C", "2i", 0.3054, 0.618, 0.7996], ["C", "2i", 0.3274, 0.1869, 0.2645], ["O", "2i", 0.0955, 0.4672, 0.1315], ["O", "2i", 0.2047, 0.8513, 0.9116], ["O", "2i", 0.2832, 0.8655, 0.0699], ["O", "2i", 0.2531, 0.3109, 0.9956], ["O", "2i", 0.4996, 0.1781, 0.2058], ["Cl", "2i", 0.2674, 0.8487, 0.5469]], "relaxed_in": "r²SCAN+rVV10", "starting_structure": "a measured one from the Crystallography Open Database"}, "ground_state": {"method": "r²SCAN+rVV10", "program": "dft", "energy_above_hull_meV_per_atom": 202}, "notes_on_the_results": {"notes": ["By their coarse meshes of k-points, the list's energies can be several meV off.", "The lowest orders that were compared lie within 1 meV per magnetic atom of each other, so in this method the crystal would order only below about 10 K, if at all, unless other pairs of spins couple more strongly.", "Its volume ends 7% smaller than in the measured structure from which it began. The calculation leaves out thermal and zero-point expansion.", "The magnetic order is undecided, since the lowest states are too close to rank with confidence. One of them has opposed spins and no net moment, and the values are for another.", "No state is clearly lower than this one, of those found from nine collinear starts. The list's distances and energies, per Ni, are from rougher runs with fewer k-points, on the structure relaxed from parallel spins. With the full k-points, and relaxed only where that promised a gain, the best other state lies 0.8 meV per Ni lower. That is so slight that parallel spins are shown by convention. In the rougher runs, an opposed order at −0.8 meV per Ni has a gap in r²SCAN+rVV10 that is 0.05 eV wider than parallel spins'. The list leaves out further states, from −0.1 up.", "Removing the spin costs 2.0 eV with no atom moved, so that wasn't relaxed."]}}